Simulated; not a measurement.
{"formula": "TiSi", "space_group": "Pnma", "property": "dilute substitutional solute", "of": {"solute": "Ni"}, "method": {"name": "r²SCAN supercell, relaxed in a fixed cell and corrected for its strain", "program": "dft", "known_error": "In pure non-magnetic metals, plain r²SCAN missed 22 measured heats of solution by 0.13 eV on average and up to 0.5, 32 changes of volume by 0.6 Å³ and up to 3.8, with transition metals' the worst, and 18 bindings with a vacancy by 0.07 eV and up to 0.2, and all three heats at saturation were 0.3 to 0.7 eV too high; no compound was checked."}, "notes": ["One atom of Ni took the place of one of Si or Ti in a supercell of 64 atoms that repeats every 10.0 Å, and the atoms were relaxed in the fixed cell. Each of two unlike sites was calculated.", "No site between the atoms was calculated. Each relaxation kept its starting symmetry, so a lower form with less would have been missed. Zero-point motion and the entropy of vibrations are left out."], "values": {"replaces": "Si", "heat_of_solution_from_its_element_eV": 0.31, "chemical_potential_of_the_replaced_atom_for_that_heat_from_its_element_eV": -0.59, "heat_of_solution_at_saturation_eV": 1.32, "change_of_volume_Å3_per_solute_atom": 0.0}, "structure": {"cell": {"a": 6.508, "b": 3.631, "c": 4.99}, "sites": [["Ti", "4c", 0.1759, 0.25, 0.1284], ["Si", "4c", 0.044, 0.25, 0.6448]], "relaxed_in": "r²SCAN", "starting_structure": "a calculated one from the Materials Project"}, "ground_state": {"method": "r²SCAN", "program": "dft", "energy_above_hull_meV_per_atom": 0, "magnetic_order": "none"}, "notes_on_the_results": {"notes": ["Its heat of solution on Si is 0.31 eV, counted from ferromagnetic fcc Ni (space group Fm-3m). That is for the growth of the host that favours the solute most, with a chemical potential, counted from the element at 0 K, of −0.59 eV for Si, in equilibrium with solid Ti₅Si₄ from the Materials Project. It would be 0.91 eV on Ti, in the growth that favours each. At saturation the heat on Si is 1.32 eV, with chemical potentials, counted from the elements at 0 K, of −1.01 eV for Ni and −0.59 eV for Si, in equilibrium with solid Ti₅Si₄ from the Materials Project and solid TiNiSi from the Materials Project. The higher that is, the less dissolves.", "Relaxing moves the nearest atoms: 2 Si by 0.08 Å inwards on average; 7 Ti by 0.01 Å inwards on average. By the cell's stress and the host's bulk modulus, each atom of Ni would hardly change the crystal's volume, by 0.0 Å³. The Ni has next to no moment."]}, "run_times": {"this_property": ["Choice of a supercell: 2 s on 16 vCPUs (Intel Xeon).", "r²SCAN single point, 3 runs (8 atoms, 1,152 k-points): 18 to 19 s each on 4 vCPUs (AMD EPYC), summing to 55 s.", "r²SCAN single point, 4 runs (64 atoms): from 71 s (3×3×3 k-mesh, spin-polarised) to 5.8 min (144 k-points) on 16 vCPUs, summing to 13 min.", "r²SCAN relaxation in a fixed cell, 4 runs (64 atoms, 3×3×3 k-mesh): from 45 s (4 steps) to 96 s (6 steps) on 16 vCPUs, summing to 4.2 min.", "Together these used 4.8 vCPU-hours.", "Its runs, timed or not, include those on the perfect crystal, but not any shared ones behind its elements' energies and its competing phases."]}}